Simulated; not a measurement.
{"formula": "CsCuGaF6", "space_group": "Imma", "property": "altermagnetism and spin splitting", "method": {"name": "r²SCAN+U (U = 3 eV on Cu)", "program": "dft", "known_error": "Its classing of a given order agreed with a second analysis for all 137 antiferromagnets in our tests, and r²SCAN overstated the largest splitting by 40% in the one metal that we set against photoemission (Yang et al., arXiv:2405.12575)."}, "notes": ["These values belong to the calculated collinear order, which may well not be the real one, and another order would have others.", "The remaining notes are on the crystal's structure and ground state.", "In our tests on five chlorides and bromides, the gap in r²SCAN with a U was up to 1.5 eV too narrow. We have tested no fluoride, whose gap may be several eV too narrow.", "r²SCAN+U can choose the wrong magnetic order, or give one to a crystal that really has none."], "caution": "Some of these results are doubtful; see the notes after them.", "structure": {"cell": {"a": 7.05, "b": 7.393, "c": 10.458}, "sites": [["Cs", "4e", 0, 0.25, 0.6225], ["Cu", "4c", 0.25, 0.25, 0.25], ["Ga", "4a", 0, 0, 0], ["F", "4e", 0, 0.25, 0.317], ["F", "4e", 0, 0.25, 0.9445], ["F", "16j", 0.1897, 0.0447, 0.1208]], "relaxed_in": "r²SCAN+U (U = 3 eV on Cu)", "starting_structure": "a calculated one from the Materials Project"}, "values": {"is_altermagnet": true, "largest_spin_moment_within_a_sphere_μB": 0.82, "wave_type": "d", "mean_splitting_in_the_top_1_eV_of_filled_states_eV": 0.027, "mean_splitting_in_the_bottom_1_eV_of_empty_states_eV": 0.012, "largest_splitting_in_those_filled_states_eV": 0.138, "is_clearly_below_other_sorts_of_order": false, "best_other_order_less_best_altermagnet_meV_per_magnetic_atom": 0.0}, "ground_state": {"method": "r²SCAN+U", "program": "dft", "energy_above_hull_meV_per_atom": 0, "magnetic_order": "antiferromagnetic"}, "notes_on_the_results": {"notes": ["In the calculated order, spins are opposed in all of the Cu–Cu pairs at 3.53 Å. The real crystal's pattern can be another.", "It is an altermagnet, of d-wave type. No translation or inversion takes one spin's atoms to the other's, but a twofold rotation does. So the two spins' bands are split, with a sign that changes across two surfaces through Γ. Of the orders that were searched, the best that isn't an altermagnet lies within 0.5 meV per Cu of it, which is too close to rank. That compares the best order of each sort on the structure and k-points of the search's rougher runs, and so leaves out what each gains by relaxing. An order that alternates from cell to cell is no altermagnet. For each of the 4 distinct ways to double the cell, the one that is most like this order was also run, with no atom moved from this order's own relaxed structure. The lowest of those, which alternates across the (011) planes, lies within 0.5 meV per Cu of it, which is too close to rank. The energy that is given for the best other order counts the lowest of the doubled cells too.", "The splittings leave out spin–orbit coupling, and are between each band and the same band of the other spin at its k-point. A mean splitting is over a mesh of 251 k-points that is skewed to keep off the planes where symmetry allows no splitting. The largest splitting found in the top 1 eV of the filled states is 0.14 eV, between −0.76 and −0.63 eV from the valence top, at the zone-boundary point k = (0.5, 0, 0.5). Bands are paired in order of energy, which understates a splitting where they cross. Here k is in the reciprocal axes of the conventional cell."]}, "run_times": {"this_property": ["r²SCAN+U single point with band energies (18 atoms, 144 k-points, bands at 125 k-points, spin-polarised): 18 s on 16 vCPUs (AMD EPYC).", "r²SCAN+U single point, 5 runs (spin-polarised): from 10 s (18 atoms, 4×4×4 k-mesh) to 25 s (36 atoms, 32 k-points) on 16 vCPUs (AMD EPYC), summing to 82 s.", "Together these used 27 vCPU-minutes."]}}